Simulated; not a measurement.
{"series": "Ions by the loss of thf from Hf(thf)X4, in the gas", "what_changes": "the ligand X", "about": "These values are gathered from the members' own records, and the series may have further members that aren't given here. A pair of members is compared in the methods that have both. The methods disagree on it if two put it in opposite orders, each by more than any stated margin, and it's otherwise too close to tell if one is within that margin. Signs are counted likewise. A percentage is null where the mean size is within the margin. Agreement between methods doesn't show that they're right.", "quantities": [{"quantity": "the threshold at 0 K of dissociative ionisation, in eV", "methods_and_checks": ["A threshold is the least energy that an electron has to bring for the parts at rest, with no barrier or resonance calculated, and a negative one means that the step gives out energy. Single points in PySCF, in a triple-zeta basis with diffuse functions (quadruple zeta for CCSD(T)), on ωB97X-D3(BJ) structures, with a shared spin–orbit shift and, unless the value is vertical, zero-point energy. A member may never have been made. Each ion has the lowest form that any start reached. Other isomers weren't searched for, and may lie lower. The check that follows covers only the members that are marked as within it. On 16 measured thresholds of dissociative ionisation (of halomethanes, three hydrides and three carbonyls), ωB97M-V is off by a mean of 0.25 eV (2.1%), which passes the limit of 3% that was set beforehand, as do its trends."], "members": [{"member": "e⁻ + HfF4(thf) → HfF4⁺ + THF + 2 e⁻ (X = F)", "ωB97M-V": 15.1, "PBE0-D3(BJ)": 14.83, "r²SCAN-D4": 14.75, "B2GP-PLYP-D3(BJ)": 15.38}, {"member": "e⁻ + HfCl4(thf) → HfCl4⁺ + THF + 2 e⁻ (X = Cl)", "ωB97M-V": 12.42, "PBE0-D3(BJ)": 12.13, "r²SCAN-D4": 12.12, "B2GP-PLYP-D3(BJ)": 12.48}, {"member": "e⁻ + Hf(OMe)4(thf) → Hf(OMe)4⁺ + THF + 2 e⁻ (X = OMe, methoxo)", "ωB97M-V": 9.72, "PBE0-D3(BJ)": 9.41, "r²SCAN-D4": 9.3, "B2GP-PLYP-D3(BJ)": 9.78}], "agreement": {"margin": 0.05, "all methods": {"on_each_member's_sign": {"agree": 3, "disagree": 0}, "on_each_pair's_order": {"agree": 3, "disagree": 0}}, "PBE0-D3(BJ) against ωB97M-V": {"on_each_member's_sign": {"agree": 3, "disagree": 0}, "on_each_pair's_order": {"agree": 3, "disagree": 0}, "mean_difference": -0.29, "mean_absolute_difference_as_percent_of_the_mean_size": 2.3, "mean_absolute_difference_in_changes_between_members_as_percent_of_their_mean_size": 0.7}, "r²SCAN-D4 against ωB97M-V": {"on_each_member's_sign": {"agree": 3, "disagree": 0}, "on_each_pair's_order": {"agree": 3, "disagree": 0}, "mean_difference": -0.357, "mean_absolute_difference_as_percent_of_the_mean_size": 2.9, "mean_absolute_difference_in_changes_between_members_as_percent_of_their_mean_size": 2.2}, "B2GP-PLYP-D3(BJ) against ωB97M-V": {"on_each_member's_sign": {"agree": 3, "disagree": 0}, "on_each_pair's_order": {"agree": 3, "disagree": 0}, "mean_difference": 0.133, "mean_absolute_difference_as_percent_of_the_mean_size": 1.1, "mean_absolute_difference_in_changes_between_members_as_percent_of_their_mean_size": 4.1}}}, {"quantity": "the threshold at 0 K of dissociative attachment, with the electron on what remains, in eV", "methods_and_checks": ["A threshold is the least energy that an electron has to bring for the parts at rest, with no barrier or resonance calculated, and a negative one means that the step gives out energy. Single points in PySCF, in a triple-zeta basis with diffuse functions (quadruple zeta for CCSD(T)), on ωB97X-D3(BJ) structures, with a shared spin–orbit shift and, unless the value is vertical, zero-point energy. A member may never have been made. Each ion has the lowest form that any start reached. Other isomers weren't searched for, and may lie lower. Thresholds of attachment aren't checked against measurements."], "members": [{"member": "e⁻ + HfF4(thf) → HfF4⁻ + THF (X = F)", "ωB97M-V": 0.69, "PBE0-D3(BJ)": 0.55, "r²SCAN-D4": 0.59, "B2GP-PLYP-D3(BJ)": 0.73}, {"member": "e⁻ + HfCl4(thf) → HfCl4⁻ + THF (X = Cl)", "ωB97M-V": -0.17, "PBE0-D3(BJ)": -0.22, "r²SCAN-D4": -0.2, "B2GP-PLYP-D3(BJ)": 0.0}, {"member": "e⁻ + Hf(OMe)4(thf) → Hf(OMe)4⁻ + THF (X = OMe, methoxo)", "ωB97M-V": 1.37, "PBE0-D3(BJ)": 1.18, "r²SCAN-D4": 1.16, "B2GP-PLYP-D3(BJ)": 1.43}], "agreement": {"margin": 0.05, "all methods": {"on_each_member's_sign": {"agree": 2, "disagree": 0, "too_close_to_tell": 1}, "on_each_pair's_order": {"agree": 3, "disagree": 0}}, "PBE0-D3(BJ) against ωB97M-V": {"on_each_member's_sign": {"agree": 3, "disagree": 0}, "on_each_pair's_order": {"agree": 3, "disagree": 0}, "mean_difference": -0.127, "mean_absolute_difference_as_percent_of_the_mean_size": 17.0, "mean_absolute_difference_in_changes_between_members_as_percent_of_their_mean_size": 9.1}, "r²SCAN-D4 against ωB97M-V": {"on_each_member's_sign": {"agree": 3, "disagree": 0}, "on_each_pair's_order": {"agree": 3, "disagree": 0}, "mean_difference": -0.113, "mean_absolute_difference_as_percent_of_the_mean_size": 15.2, "mean_absolute_difference_in_changes_between_members_as_percent_of_their_mean_size": 11.7}, "B2GP-PLYP-D3(BJ) against ωB97M-V": {"on_each_member's_sign": {"agree": 2, "disagree": 0, "too_close_to_tell": 1}, "on_each_pair's_order": {"agree": 3, "disagree": 0}, "mean_difference": 0.09, "mean_absolute_difference_as_percent_of_the_mean_size": 12.1, "mean_absolute_difference_in_changes_between_members_as_percent_of_their_mean_size": 8.4}}}]}